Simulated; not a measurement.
{"formula": "MgCdSe2", "space_group": "Pmc2_1", "property": "band gap under pressure", "method": {"name": "r²SCAN+rVV10, from cells of slightly less and more volume with the shape and atoms relaxed, at 0 K", "program": "dft", "known_error": "In our tests of r²SCAN on nine mostly stiff crystals without moments, the gap's dE/d ln V was on average 1.0 eV from the measured one and its dE/dP 7 meV per GPa, though a soft crystal's error per GPa can be many times that."}, "notes": ["The remaining notes are on the crystal's structure and ground state.", "The gap in r²SCAN+rVV10 is typically 20 to 30% too narrow, by our tests."], "structure": {"cell": {"a": 4.265, "b": 7.364, "c": 6.928}, "sites": [["Mg", "2a", 0, 0.1665, 0], ["Cd", "2b", 0.5, 0.3317, 0.4983], ["Se", "2a", 0, 0.1594, 0.6297], ["Se", "2b", 0.5, 0.3269, 0.1157]], "relaxed_in": "r²SCAN+rVV10", "starting_structure": "a calculated one from the Alexandria database"}, "values": {"gap_slope_with_pressure_meV_per_GPa": 63.4, "gap_slope_with_log_volume_eV": -3.3, "least_direct_gap_slope_with_log_volume_eV": -3.3, "hydrostatic_bulk_modulus_GPa": 52.1}, "ground_state": {"method": "r²SCAN+rVV10", "program": "dft", "energy_above_hull_meV_per_atom": 12, "band_gap_eV": 2.12, "magnetic_order": "none"}, "notes_on_the_results": {"notes": ["With 2% less and more volume (steps of 0.02 in ln V), and the shape and atoms relaxed, the pressure changes by +1.09 and −1.00 GPa, which is a bulk modulus of 52.1 GPa. Each 1% of volume changes a by 0.34%, b by 0.35% and c by 0.32%.", "The r²SCAN+rVV10 gap changes by +66 meV when squeezed and by −66 meV when stretched, so dE/d ln V is −3.30 eV and dE/dP is 63.4 meV per GPa.", "The gap stays direct, so the least direct gap has nearly the same slope."]}, "run_times": {"this_property": ["r²SCAN+rVV10 relaxation in a fixed cell, 6 runs (8 atoms, 168 k-points): from 11 s (1 step) to 26 s (3 steps) on 16 vCPUs (AMD EPYC), summing to 2.0 min.", "r²SCAN+rVV10 single point with band energies, 3 runs (8 atoms, bands at 54 k-points): from 21 s to 22 s (both of those: 54 k-points) on 4 vCPUs (AMD EPYC), summing to 65 s.", "Together these used 36 vCPU-minutes."]}}